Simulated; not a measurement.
{"formula": "Nb3SeCl7", "space_group": "P3m1", "property": "orbital make-up of the electronic states", "method": {"name": "r²SCAN+rVV10, with Löwdin's projections of the states", "program": "our DFT code", "known_error": "In our tests on 61 crystals, our DFT code and VASP agreed within 0.05 eV on a centre and 1 point on a share nine times in ten, but another choice of orbitals often changes a share by 10 to 60% of itself, and typically moves a centre by 0.1 eV, or by 0.3 for an early metal's d and 0.7 for a metal's p."}, "notes": ["Our DFT code projects the states on free atoms' orbitals, made orthogonal by Löwdin's method, and our own script averages over energy, so counts and shares are approximate.", "A shell's centre is the mean energy of the middle 80% of its filled states, over all its element's atoms, and its marks are the means around their 10% and 90% points. Its count includes its share of the bonds, so a formally empty shell has one too.", "Energies are from the valence-band top, and states are counted down to −17 eV. A shell may have gaps between its marks, so its centre is a mean and needn't be a level. Weight in a distant band can pull a mark far out, and the centre too.", "The shares of the highest filled and the lowest empty state are means over any states that are degenerate with them. Those within 0.3 eV can differ, since a flatter band nearby can outweigh that state.", "The rest of the states lies in shells that aren't named, such as most elements' outer s, or in no orbital, as between the atoms. Most metals' empty p shells aren't projected on, so their neighbours' counts and shares take in part of that weight.", "These states are calculated without spin–orbit coupling, which would split Se 4p."], "caution": "The crystal's structure or ground state is in some doubt; see the notes after the results.", "structure": {"cell": {"a": 6.828, "c": 6.239}, "sites": [["Nb", "3d", 0.1394, 0.8606, 0], ["Se", "1a", 0, 0, 0.3031], ["Cl", "1b", "1/3", "2/3", 0.7809], ["Cl", "3d", 0.5002, 0.4998, 0.2138], ["Cl", "3d", 0.8317, 0.1683, 0.7497]], "relaxed_in": "r²SCAN+rVV10", "starting_structure": "a calculated one, made by putting other elements into a structure from the Materials Project or the Crystallography Open Database and relaxing it with the learned potential PET-OMat"}, "values": {"filled_shells": {"Nb 4d": {"electrons_per_atom": 3.9, "centre_eV": null, "lower_mark_eV": null, "upper_mark_eV": -0.1}, "Se 4p": {"electrons_per_atom": 4.2, "centre_eV": -2.61, "lower_mark_eV": -4.8, "upper_mark_eV": -1.2}, "Cl 3p": {"electrons_per_atom": 5.3, "centre_eV": -4.22, "lower_mark_eV": -5.8, "upper_mark_eV": -2.5}}, "shares_within_0.3_eV_of_the_valence_band_top_percent": {"Nb 4d": 82, "Cl 3p": 11, "Se 4p": 5, "the rest": 2}, "shares_within_0.3_eV_of_the_conduction_band_bottom_percent": {"Nb 4d": 71, "Cl 3p": 23, "Se 4p": 1, "the rest": 4}, "shares_of_the_highest_filled_state_percent": {"Nb 4d": 79, "Cl 3p": 13, "Se 4p": 5, "the rest": 3}, "shares_of_the_lowest_empty_state_percent": {"Nb 4d": 72, "Cl 3p": 22, "Se 4p": 1, "the rest": 5}}, "ground_state": {"method": "r²SCAN+rVV10", "program": "our DFT code", "energy_above_hull_meV_per_atom": 0, "magnetic_order": "none"}, "notes_on_the_results": {"notes": ["Part of Nb 4d lies far down, among the s bands, which pull its lower mark down to −8.9 eV, and can pull its centre too, which comes out at −2.78 eV, so neither is given as a value.", "The remaining notes are on the crystal's structure and ground state.", "At its size, the gap in r²SCAN+rVV10 is typically 20 to 40% too narrow, by our tests, and can be under half the real one."]}, "run_times": {"this_property": ["Our DFT code, r²SCAN+rVV10 single point with density of states (11 atoms, 5×5×5 k-mesh, 900-point k-mesh for the density of states): 23 s on 16 vCPUs (AMD EPYC)."]}}